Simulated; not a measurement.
{"formula": "SrNi2Ti2O7", "space_group": "Fmm2", "property": "altermagnetism and spin splitting", "method": {"name": "r²SCAN+U (U = 2.4 eV on Ni and 1.4 eV on Ti)", "program": "dft", "known_error": "Its classing of a given order agreed with a second analysis for all 137 antiferromagnets in our tests, so it is as sure as the calculated order and structure."}, "notes": ["In the calculated order, spins are opposed in all of the Ni–Ni pairs at 2.85 Å and in none at 2.87 Å. The real crystal's pattern can be another.", "The remaining notes are on the crystal's structure and ground state.", "In our tests on oxides of divalent Mn or Ni, the gap in r²SCAN with a U was mostly too narrow, by up to 1.8 eV.", "r²SCAN+U can choose the wrong magnetic order, or give one to a crystal that really has none."], "structure": {"cell": {"a": 5.697, "b": 16.204, "c": 5.732}, "sites": [["Sr", "4a", 0, 0, 0], ["Ni", "8b", 0.25, 0.25, 0.2183], ["Ti", "8c", 0, 0.1161, 0.5056], ["O", "4a", 0, 0, 0.4599], ["O", "8c", 0, 0.237, 0.466], ["O", "16e", 0.2455, 0.1174, 0.7187]], "relaxed_in": "r²SCAN+U (U = 2.4 eV on Ni and 1.4 eV on Ti)", "starting_structure": "a calculated one from the Alexandria database"}, "values": {"is_altermagnet": false, "largest_spin_moment_within_a_sphere_μB": 1.65, "best_other_order_less_best_altermagnet_meV_per_magnetic_atom": -65}, "ground_state": {"method": "r²SCAN+U", "program": "dft", "energy_above_hull_meV_per_atom": 45, "magnetic_order": "antiferromagnetic"}, "notes_on_the_results": {"notes": ["It isn't an altermagnet, since a translation takes one spin's atoms to the other's, which makes the two spins' bands the same at every k-point. Of the orders that were searched, the best altermagnet lies 65 meV per Ni higher. That compares the best order of each sort on the structure and k-points of the search's rougher runs, and so leaves out what each gains by relaxing.", "The remaining notes are on the crystal's structure and ground state.", "The crystal's relaxation began in space group Imm2 with 12 atoms in the primitive cell, and didn't keep that symmetry."]}}